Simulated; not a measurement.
{"formula": "NbO(AsO4)", "space_group": "Pnma", "property": "band gap", "method": {"name": "HSE06, without phonons or spin–orbit coupling, but for the values that name the coupling", "program": "dft", "known_error": "In our tests on 25 oxides of early transition metals to which it gave 2 to 4 eV, HSE06 missed the measured gap, mostly an edge of absorption, by 0.4 eV on average, and was usually too wide."}, "structure": {"cell": {"a": 11.674, "b": 5.515, "c": 6.878}, "sites": [["Nb", "4c", 0.059, 0.25, 0.1605], ["As", "4c", 0.3462, 0.25, 0.9725], ["O", "4a", 0, 0, 0], ["O", "4c", 0.2049, 0.25, 0.0178], ["O", "4c", 0.4137, 0.25, 0.1874], ["O", "8d", 0.1223, 0.0003, 0.3482]], "relaxed_in": "r²SCAN", "starting_structure": "a calculated one from the Alexandria database"}, "values": {"band_gap_eV": 3.96, "gap_type": "direct", "valence_top_at": "Γ", "conduction_bottom_at": "Γ", "least_direct_gap_eV": 3.96, "band_gap_with_spin_orbit_eV": 3.95}, "ground_state": {"method": "r²SCAN", "program": "dft", "energy_above_hull_meV_per_atom": 10, "band_gap_eV": 2.96, "magnetic_order": "none"}, "notes_on_the_results": {"notes": ["The gap with spin–orbit coupling is HSE06's, less the 0.01 eV that the coupling takes from the gap in r²SCAN on this structure.", "The remaining notes are on the crystal's structure and ground state.", "The crystal lies 10 meV per atom above another structure of this formula, one from OQMD in space group P4/n."]}, "run_times": {"this_property": ["HSE06 single point with band energies (28 atoms, 24 k-points, bands at 3 k-points): 34 s on 16 vCPUs (AMD EPYC).", "r²SCAN+SOC single point with band energies (28 atoms, 24 k-points, with a search for the band edges over many further k-points): 24 s on 16 vCPUs (AMD EPYC).", "Together these used 15 vCPU-minutes.", "Of these, the runs added for a study of the band edges with spin–orbit coupling (methods run: r²SCAN+SOC) used 6.4 vCPU-minutes.", "A calculation may also rest on runs that weren't added for it."]}}